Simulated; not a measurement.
{"formula": "CsTmSiS4", "space_group": "P2_12_12_1", "property": "Pockels effect", "method": {"name": "r²SCAN perturbation theory for χ⁽²⁾, the Raman tensors and the Born charges, and r²SCAN+rVV10 finite displacements for the vibrations at Γ, in a clamped cell at 0 K and at low optical frequency", "program": "Our DFT code, with our own scripts for combining those by Veithen, Gonze and Ghosez's formula", "known_error": "In our tests on ten bulk crystals with gaps over 1.5 eV in r²SCAN, a main entry was typically 16% from the measured one and 0.6 to 1.3 times it, but three or four times off against films of AlN and GaN, and other entries were rougher."}, "notes": ["r is in Voigt's notation, with x, y and z along a, b and c. Symmetry gives the entries that aren't listed, and all change sign in the inverted crystal.", "Each largest value is over all polarisations of the light and directions of the field. The field's sense, which isn't given, is the one that makes r positive, and its parts' signs follow that.", "A field E changes the refractive index n by −n³rE/2.", "The tests that give the known error had no compound of Tm.", "The remaining notes are on the crystal's structure and ground state.", "Tm is calculated as trivalent, with its 4f electrons held in the core, so their moment and levels are left out. Its PAW file is pslibrary's, regenerated with an added f projector that was set by agreement with VASP.", "Tm's empty 4f level may really lie below the conduction band, and narrow the gap.", "The gap in r²SCAN+rVV10 is usually too narrow, unless a real 4f level lies inside it."], "structure": {"cell": {"a": 6.25, "b": 6.625, "c": 17.516}, "sites": [["Cs", "4a", 0.0009, 0.0104, 0.0309], ["Tm", "4a", 0.2081, 0.5185, 0.7282], ["Si", "4a", 0.2099, 0.0211, 0.3321], ["S", "4a", 0.0578, 0.5158, 0.0958], ["S", "4a", 0.0632, 0.7458, 0.8523], ["S", "4a", 0.1011, 0.2454, 0.8431], ["S", "4a", 0.1039, 0.0787, 0.2194]], "relaxed_in": "r²SCAN+rVV10", "starting_structure": "a measured one from the Crystallography Open Database"}, "values": {"largest_r_pm_per_V": 0.7, "largest_n3r_pm_per_V": 6.12, "largest_n3r_over_the_permittivity_along_the_field_pm_per_V": 0.64, "of_the_largest_r": {"light_polarised": "at θ = 45° from z and φ = 0° from x", "field": "along b", "electrons_part_pm_per_V": 0.15, "ions_part_pm_per_V": 0.55, "clamped_permittivity_along_the_field": 9.5, "vibrations_that_give_most": [{"frequency_cm-1": 103, "part_pm_per_V": 0.39, "kinetic_energy": "67% on S and 24% on Tm"}, {"frequency_cm-1": 137, "part_pm_per_V": 0.18, "kinetic_energy": "78% on S and 12% on Si"}, {"frequency_cm-1": 279, "part_pm_per_V": -0.17, "kinetic_energy": "91% on S"}]}, "r_pm_per_V": {"r52": 0.7, "r63": 0.3, "r41": 0.21}, "electrons_parts_pm_per_V": {"r52": 0.15, "r63": 0.13, "r41": 0.16}, "ions_parts_pm_per_V": {"r52": 0.55, "r63": 0.17, "r41": 0.05}, "refractive_indices_for_light_polarised": {"along a": 2.158, "along b": 2.119, "along c": 1.953}}, "ground_state": {"method": "r²SCAN+rVV10", "program": "our DFT code", "energy_above_hull_meV_per_atom": 0, "magnetic_order_without_4f_moments": "none"}, "notes_on_the_results": {"notes": ["The electrons' response keeps r²SCAN's own gap, which is about 3.4 eV on its k-mesh, though a mesh can miss the band edges. The cell is clamped, as above its acoustic resonances, so the part that a piezoelectric strain adds is left out.", "The product n³r is largest for about the same light and field as r.", "The ratio of n³r to the clamped permittivity along the field is largest for about the same light and field as r."]}, "run_times": {"this_property": ["Our DFT code, r²SCAN DFPT Raman tensors and χ⁽²⁾ with their ground state (28 atoms, 9 k-points, 72-point k-mesh for the field's response in a reduced basis): 37 min on 16 vCPUs (AMD EPYC).", "Our DFT code, r²SCAN+rVV10 finite-difference Γ-point phonons with their ground state (28 atoms, 18 k-points): 37 min on 16 vCPUs (AMD EPYC).", "Our DFT code, r²SCAN DFPT permittivity and Born charges with their ground state (28 atoms, 18 k-points, 4×4×4 k-mesh for the field's response in a reduced basis): 5.3 min on 16 vCPUs (AMD EPYC).", "Together these used 21 vCPU-hours."]}}